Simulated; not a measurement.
{"formula": "Mg2B2O5", "space_group": "P2_1/c", "property": "elastic stiffness", "method": {"name": "r²SCAN, from the stresses under strains of about 1% with the atoms relaxed, at 0 K", "program": "dft", "known_error": "In our tests of r²SCAN on semiconductors and insulators without moments, the bulk modulus was typically 6% from the measured one (167 crystals), and the shear modulus 4%, mostly too high (57)."}, "notes": ["The constants are the independent ones, in Voigt's notation, with x along a and y in the plane of a and b.", "The first three moduli are a polycrystal's, as Hill's means of Reuss's and Voigt's bounds, and they give the sound speeds and the Debye temperature. The hydrostatic bulk modulus is a single crystal's, in the limit of zero pressure. The minimum conductivity is Cahill's estimate of what vibrations alone would carry in the same solid fully disordered, at high temperature, and isn't the crystal's.", "An elastically stable crystal can still have unstable vibrations.", "The remaining notes are on the crystal's structure and ground state.", "The gap in r²SCAN is typically 20 to 30% too narrow, by our tests."], "structure": {"cell": {"a": 9.19, "b": 3.112, "c": 12.324, "beta": 104.39}, "sites": [["Mg", "4e", 0.1026, 0.2138, 0.1863], ["Mg", "4e", 0.3546, 0.707, 0.1049], ["B", "4e", 0.1693, 0.1531, 0.4396], ["B", "4e", 0.3569, 0.7254, 0.8407], ["O", "4e", 0.0538, 0.213, 0.3478], ["O", "4e", 0.1801, 0.2218, 0.0465], ["O", "4e", 0.2584, 0.7242, 0.2384], ["O", "4e", 0.3004, 0.5744, 0.9307], ["O", "4e", 0.4952, 0.198, 0.1374]], "relaxed_in": "r²SCAN", "starting_structure": "a measured one from the Crystallography Open Database"}, "values": {"bulk_modulus_GPa": 128, "shear_modulus_GPa": 65.7, "young_modulus_GPa": 168, "poisson_ratio": 0.28, "elastically_stable": true, "elastic_constants_GPa": {"C11": 245, "C12": 71.7, "C13": 105, "C22": 179, "C23": 61.2, "C33": 293, "C44": 40.6, "C55": 87.5, "C66": 58.4, "C15": 19.7, "C25": -0.8, "C35": 17.9, "C46": -4.3}, "density_g_per_cm3": 2.92, "hydrostatic_bulk_modulus_GPa": 123, "bulk_modulus_bounds_GPa": [123, 132], "shear_modulus_bounds_GPa": [62.3, 69.2], "universal_anisotropy_index": 0.63, "bulk_over_shear_modulus": 1.95, "young_moduli_along_x_y_z_GPa": [190, 153, 241], "linear_compressibilities_along_x_y_z_per_TPa": [2.17, 4.1, 1.83], "longitudinal_sound_speed_km_per_s": 8.59, "transverse_sound_speed_km_per_s": 4.74, "mean_sound_speed_km_per_s": 5.28, "debye_temperature_K": 743, "minimum_lattice_thermal_conductivity_W_per_m_K": 2.2}, "measured": ["Measured on Mg2B2O5 (phase not stated): Young's modulus 264.6 GPa (single crystal, whiskers, presumably along whisker axis).", "Measured on Mg2B2O5 (phase not stated): Young's modulus 264.6 GPa (single crystal, whisker, along its axis).", "Measured: density 2.91 g/cm³ (suanite, measured specific gravity).", "Measured: density 2.91 g/cm³ (suanite, calculated from X-ray cell)."], "ground_state": {"method": "r²SCAN", "program": "dft", "energy_above_hull_meV_per_atom": 0, "magnetic_order": "none"}, "run_times": {"this_property": ["r²SCAN relaxation in a fixed cell for the elastic constants, 9 runs (36 atoms, 60 k-points): from 14 s (2 steps) to 66 s (6 steps) on 16 vCPUs (AMD EPYC), summing to 4.3 min."]}}